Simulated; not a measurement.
{"formula": "MgBe2Se3", "space_group": "Cc", "property": "electric field gradients and quadrupole couplings", "method": {"name": "r²SCAN", "program": "dft", "known_error": "In our tests on 74 crystals, 83 quadrupole couplings of various elements lay typically 10% from the measured ones, and within 25% four times in five, though small ones can be far off."}, "notes": ["The gradients are for atoms at rest. Vzz is the tensor's principal value of largest size. A coupling is the size of eQVzz/h, for the isotope's tabulated quadrupole moment Q (Stone, IAEA, INDC(NDS)-0833, 2021). A site's number counts its element's sites in the structure's order.", "The remaining notes are on the crystal's structure and ground state.", "The gap in r²SCAN is typically 20 to 30% too narrow, by our tests."], "values": {"sites": {"Mg": {"Vzz_1e21_V_per_m2": 0.42, "asymmetry": 0.69, "Vzz_axis": "at 49° to its shortest bond (to Se)", "isotope": "25Mg", "quadrupole_coupling_size_MHz": 2.04, "highest_NQR_line_MHz": 0.569}, "Be1": {"Vzz_1e21_V_per_m2": -0.074, "asymmetry": 0.52, "isotope": "9Be", "quadrupole_coupling_size_MHz": 0.094, "highest_NQR_line_MHz": 0.049}, "Be2": {"Vzz_1e21_V_per_m2": -0.086, "asymmetry": 0.7, "isotope": "9Be", "quadrupole_coupling_size_MHz": 0.11, "highest_NQR_line_MHz": 0.06}, "Se1": {"Vzz_1e21_V_per_m2": -7.22, "asymmetry": 0.66}, "Se2": {"Vzz_1e21_V_per_m2": -8.5, "asymmetry": 0.35}, "Se3": {"Vzz_1e21_V_per_m2": -6.82, "asymmetry": 0.28}}}, "structure": {"cell": {"a": 6.624, "b": 11.589, "c": 6.565, "beta": 108.44}, "sites": [["Mg", "4a", 0, 0.0877, 0], ["Be", "4a", 0.0024, 0.4167, 0.9946], ["Be", "4a", 0.4961, 0.2431, 0.9937], ["Se", "4a", 0.3549, 0.3986, 0.0964], ["Se", "4a", 0.3594, 0.2315, 0.6274], ["Se", "4a", 0.4054, 0.0803, 0.1305]], "relaxed_in": "r²SCAN", "starting_structure": "a calculated one from the Alexandria database"}, "ground_state": {"method": "r²SCAN", "program": "dft", "energy_above_hull_meV_per_atom": 51, "magnetic_order": "none"}, "run_times": {"this_property": ["r²SCAN single point with electric field gradients (12 atoms, 192 k-points): 42 s on 4 vCPUs (AMD EPYC)."]}}